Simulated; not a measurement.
{"formula": "Ti4PdC2", "space_group": "Cmcm", "property": "optical response and colour of a metal", "method": {"name": "r²SCAN", "program": "dft", "known_error": "In our tests on 21 metals, its reflectance near 633 nm missed the measured one by 4 percentage points in the median, but by 19 to 28 in copper, TiN and AuAl₂, and in an earlier test by 38 in VN."}, "notes": ["The spectrum is that of independent particles, without local fields or spin–orbit coupling. The free electrons' damping isn't calculated, but taken as 0.1 eV. The transitions between bands are smeared by 0.1 eV, and their lifetimes, which would smooth peaks and dips, are left out.", "A reflectance is a flat surface's at normal incidence, and the colour is that of its mirror reflection in daylight. They and ε are means over polarisations. The film is free-standing and has that mean ε, and the sunlight is AM1.5G. The sphere is far smaller than the wavelength, and a value for a range is a mean over photon energy.", "The lowest plasmon is taken as the first energy at which ε₁ rises through zero with an ε₂ under 2, or under 5 if that zero is sharp. The strongest peak of energy loss can lie far higher. Over 8 eV ε₁ often grazes zero, so the plasmon can be many eV wide, and another zero could have counted. Its energy hasn't been tested against measurement."], "structure": {"cell": {"a": 3.107, "b": 10.494, "c": 11.19}, "sites": [["Ti", "4a", 0, 0, 0], ["Ti", "4c", 0, 0.4214, 0.25], ["Ti", "8f", 0, 0.2622, 0.6046], ["Pd", "4c", 0, 0.1097, 0.25], ["C", "8f", 0, 0.3652, 0.0593]], "relaxed_in": "r²SCAN", "starting_structure": "a calculated one from the Alexandria database"}, "values": {"unscreened_plasma_energy_of_free_electrons_eV": 3.19, "least_unscreened_plasma_energy_over_polarisations_eV": 1.84, "polarisation_of_plasmon_and_onset": "along a", "lowest_plasmon_eV": 15.31, "interband_onset_eV": null, "reflectance_percent": {"450 nm": 45, "550 nm": 44, "633 nm": 47, "650 nm": 48}, "permittivity_at_633_nm": {"ε1": 2.3, "ε2": 15}, "interband_ε2": {"0.5 eV": 65, "0.75 eV": 50, "1 eV": 41, "1.25 eV": 27, "1.5 eV": 18, "2 eV": 14, "3 eV": 15, "5 eV": 9.9}, "colour_CIELAB": {"L*": 73, "a*": 1, "b*": -1, "C*": 1}, "sunlight_absorbed_by_an_opaque_piece_percent": 45, "daylight_through_a_10_nm_film_percent": 30, "width_of_hyperbolic_range_eV": 0.0, "absorption_of_a_small_sphere_in_water_um2_per_um3": {"400 to 700 nm": 14, "700 to 1350 nm": 6.2}, "mean_interband_ε2_from_800_to_2500_nm": 38}, "ground_state": {"method": "r²SCAN", "program": "dft", "energy_above_hull_meV_per_atom": 52, "magnetic_order": "none"}, "notes_on_the_results": {"notes": ["The free electrons' plasma energy is 3.19 eV (4.6 along a, 2.3 along b and 1.8 along c). The plasmon is given for light polarised along a, where the crystal conducts best. That polarisation's ε₁ first rises through zero at 2.02 eV, but with an ε₂ of 14 that is too damped to count as a plasmon. The lowest zero that is sharp, or has little loss, is the plasmon at 15.31 eV.", "For light polarised along a, the ε₂ of the transitions between bands is already over 1 at 0.3 eV, the lowest energy that is looked at, so no onset is given. A clear window, in which it stays under 1 just above the plasmon, is looked for only where the plasmon lies under 5 eV.", "At 633 nm, by axis, ε is −0.71 + 14i along a, 5.8 + 15i along b and 1.8 + 14i along c. Depending on the polarisation, it reflects 49% along a, 45% along b and 46% along c, a contrast of 4 points.", "The absorption of a small sphere of it in water has no strong, clear peak between 0.5 and 5 eV, but rises to 47 μm² per μm³ by 5 eV. The sphere's plasmon needs ε₁ near −3.5 and a small ε₂.", "From 3.66 eV to 5.48 eV, ε₁ is negative for one polarisation and positive for another, and that is the widest of several such stretches. But to count as hyperbolic it has to be larger in size than ε₂ in both, and no such range is 0.05 eV wide. Within that stretch it comes nearest at 4.80 eV, where ε is −1.6 + 9.7i along a, 0.45 + 8.9i along b and 3.2 + 11i along c."]}, "run_times": {"this_property": ["r²SCAN single point with independent-particle optics (14 atoms, 324 k-points, 185 bands, k·p interpolation between the k-points): 3.1 min on 4 vCPUs (AMD EPYC)."]}}